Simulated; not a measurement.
{"formula": "HfGe2O6", "space_group": "C2/c", "property": "point defect", "of": {"defect": "Hf vacancy"}, "method": {"name": "r²SCAN supercell at one k-point, searched from several starting structures in PBEsol, corrected for its size, and set against HSE06's band edges", "program": "VASP 6.6.1, with our DFT code for the band edges and the permittivity, and pydefect 0.10.1 for the correction", "known_error": "This sort of defect wasn't checked systematically, but donors' levels deeper than 0.1 eV were 0.4 eV from measured ones on average, and anion vacancies' 0.6 eV; formation energies were 0.5 eV off for Schottky and Frenkel pairs, nearly all in halides, and a like calculation of neutral oxygen vacancies was 0.8 eV off."}, "notes": ["Charges from +4 to −4 were calculated, in a supercell of 72 atoms whose images lie 10.2 Å apart. There, at one mean-value k-point, away from Γ, VASP relaxed 71 defect structures with PBEsol, and then, with r²SCAN, the best at each charge that the defect held. A relaxation stops, often at its first step in the second functional, once it is predicted to gain under 4 meV more in the first or 8 meV in the second, and that gain is counted. One that runs out of steps may have up to 50 meV left. The size correction (after Kumagai and Oba) uses a static permittivity of 7.5 to 9.1 by axis.", "Each charge's spin was chosen at a k-point that splits degenerate levels, and in PBEsol unless another came close there, so a higher one may be the true one. Only the nearest neighbours are listed, so longer bonds may be left out.", "The remaining notes are on the crystal's structure and ground state.", "The gap in r²SCAN is typically 20 to 30% too narrow, by our tests."], "caution": "Some of these results are doubtful; see the notes after them.", "structure": {"cell": {"a": 10.187, "b": 9.296, "c": 5.649, "beta": 109.46}, "sites": [["Hf", "4e", 0, 0.107, 0.25], ["Ge", "8f", 0.2012, 0.417, 0.2505], ["O", "8f", 0.1147, 0.0627, 0.6298], ["O", "8f", 0.134, 0.4913, 0.953], ["O", "8f", 0.1456, 0.2405, 0.2303]], "relaxed_in": "r²SCAN", "starting_structure": "a calculated one from the Alexandria database"}, "values": {"stable_charges": null, "transition_levels": null, "formation_energy_with_fermi_level_at_valence_band_top_eV": null, "formation_energy_with_fermi_level_in_mid_gap_eV": null}, "ground_state": {"method": "r²SCAN", "program": "our DFT code", "energy_above_hull_meV_per_atom": 63, "magnetic_order": "none"}, "notes_on_the_results": {"notes": ["The band edges are HSE06's, by our DFT code, 6.0 eV apart. Aligned by the mean electrostatic potential, HSE06's valence-band top lies 0.82 eV below r²SCAN's, and its conduction-band bottom 0.38 eV above r²SCAN's, whose gap is 4.76 eV with the supercell's settings. These values leave out spin–orbit coupling, which hardly changes the ground state's gap. Unless it is said below, a deep level stays put while those edges move, so its depth changes by that edge's shift.", "The defect's levels aren't settled, since at a charge of +1 a run didn't finish or didn't settle, and at a charge of +4 and +2 the whole cell rearranged. Started from the same rearrangement, the perfect supercell gains nothing that matters in PBEsol, so the rearrangement is the defect's own, and reaches too far for this cell.", "The study goes on without counting those runs of the defect, so none of the numbers below is settled. That leaves no calculated state at a charge of +4 and +1, though one there may be stable. It may lie far lower, so any formation energy below may be far too high, and any charge beyond those that were calculated is a guess. As the Fermi level rises through the gap, the defect's charge goes from +2 to 0, then −3, then −4. (+2/0) isn't settled: at a charge of +1, a state that holds its electron may be missing. Whatever that state's energy, the charges +2 and 0 cross 0.90 eV above the valence-band top and 5.07 eV below the conduction-band bottom. The charge of 0 may not be stable at all, since the state at a charge of +1 may lie lower. (0/−3) isn't settled: it comes out 2.87 eV above the valence-band top and 3.09 eV below the conduction-band bottom, but would move towards the trapped hole's level by as much as that one is too deep, divided by its change of charge. The crossing (0/−4) doesn't depend on that, and lies 3.15 eV above the valence-band top. (−3/−4) lies 3.99 eV above the valence-band top and 1.97 eV below the conduction-band bottom: its hole traps itself on a single O (one with 2 Ge neighbours). That comes from the closed shell's own orbital, counted from the band edge, which avoids the self-interaction that spreads such a carrier. This level moves with that edge, so HSE06's shift is no part of its depth.", "At a charge of −4, its 6 nearest O (at first 1.97 to 2.20 Å away) move about 0.25 Å outwards. At a charge of 0, with two unpaired electrons and 98% of the atoms' spin on two O, one O atom nearby moves 2.3 Å, and then has 1 O at 1.23 Å, while one other O atom moves 1.6 Å towards the site. At a charge of +2, one O atom nearby moves 1.5 Å, and then has 2 O at 1.24 to 1.47 Å, while one other O atom moves 1.5 Å. At a charge of −3 the defect has the trapped hole. 88% of its orbital is on one O. The O's 2 bonds to Ge, of 1.73 to 2.09 Å, lengthen by between 0.04 and 1.09 Å. The angle between those two bonds closes from 124° to 114°. A bond breaks between one Ge and one O, which part from 2.09 to 3.18 Å.", "Formation energy, not settled: 6.28 eV with the Fermi level in mid-gap (4.82 eV at the valence-band top and −4.64 eV at the conduction-band bottom), under the conditions of growth that favour the defect most, with a chemical potential, counted from the element at 0 K, of −9.31 eV for Hf, in equilibrium with O₂ gas at 1000 K and 1 bar, solid GeO₂ from the Materials Project and solid HfGeO₄ from the Materials Project. Under the conditions that favour it least, it costs 3.25 eV more. Where the energy is below zero, the defect would form until it had moved the Fermi level. These energies put the crystal 63 meV per atom above its competing phases of other formulas, so it is taken as level with them, which narrows the chemical potentials' range or fixes them.", "At a charge of 0 the defect can capture an electron from the conduction-band bottom, which frees 3.07 eV. Its luminescence isn't settled, since its levels aren't, so these numbers are only for information. The atoms then rearrange, by 21.9 amu^½ Å in mass-weighted distance, and give 2.70 eV to phonons, so the emission peaks at 0.37 eV. Of that relaxation, 0.25 eV is the correction for the cell's size, mostly for the ions' polarisation beyond it. The motion and its forces are only those within the cell. An atom moves by 1.5 Å or more, so that distance is too long if a like site lies nearer. By the forces that set off that motion, the phonons' mean energy is 35 meV, and so the Huang–Rhys factor is 78. That makes the band 0.72 eV wide at half its height in the cold, and 0.94 eV at 300 K. The two states' parabolas cross 0.01 eV up, which is the classical barrier to capture without light. Any error in HSE06's gap passes into these energies. This capture is at the level (0/−1), 2.89 eV above the valence-band top and 3.07 eV below the conduction-band bottom. That isn't among the levels above, since the state at a charge of −1 misses being stable by 0.02 eV where it comes nearest. In that state, with one unpaired electron and 72% of the atoms' spin on one O, one O atom nearby moves 1.8 Å, and then has 1 O at 1.36 Å.", "At a charge of +4, +3, +2, +1, 0 and −2 at least one starting structure didn't settle, or rearranged the whole cell, and is left out. At a charge of −2 or above, the vacancy's holes can bond the anions around it in many ways. So further starting structures brought those anions together, or moved one towards the empty site. The most promising new structures, if any, were also relaxed in r²SCAN, and count where it finds them clearly lower. A still lower one isn't ruled out.", "These further numbers aren't settled. States at a charge of +4 and +2 aren't counted, since the whole cell rearranged. If they are counted, then by r²SCAN's own states, at +4, +3, +2, 0, −1, −2, −3 and −4, without the trapped one, (+4/+2) lies 0.79 eV above the valence-band top, and (+2/0) lies 1.10 eV above the valence-band top. With a calculated band mass of 0.54 free-electron masses, a hydrogen-like model would bind the electron at a charge of +1 by roughly 0.44 eV, though it doesn't hold for so tight an orbit."]}, "run_times": {"this_property": ["Our DFT code, r²SCAN single point (18 atoms, 36 k-points): 16 s on 4 vCPUs (Intel Xeon Platinum 8259CL).", "Our DFT code, HSE06 single point (18 atoms, 24 k-points): 44 s on 16 vCPUs (AMD EPYC).", "Our DFT code, r²SCAN single point with band energies (18 atoms, 75 k-points, bands at 4 k-points): 16 s on 4 vCPUs (AMD EPYC).", "Our DFT code, r²SCAN DFPT Γ-point phonons, permittivity and Born charges with their ground state (18 atoms, 36 k-points, further k-points of its own for the field's response): 46 s on 16 vCPUs (AMD EPYC).", "pydefect, finite-size charge corrections, 77 runs: 2 to 4 s each on 4 vCPUs, summing to 3.2 min.", "Its runs, timed or not, include those on the perfect crystal, and any on an element, but not those behind its hull of competing phases."]}}